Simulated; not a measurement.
{"formula": "LaAg2Zn9", "space_group": "R-3m", "property": "orbital make-up of the electronic states", "method": {"name": "r²SCAN, with Löwdin's projections of the states", "program": "our DFT code", "known_error": "In our tests on 61 crystals, our DFT code and VASP agreed within 0.05 eV on a centre and 1 point on a share nine times in ten, but another choice of orbitals often changes a share by 10 to 60% of itself, and typically moves a centre by 0.1 eV, or by 0.3 for an early metal's d and 0.7 for a metal's p."}, "notes": ["Our DFT code projects the states on free atoms' orbitals, made orthogonal by Löwdin's method, and our own script averages over energy, so counts and shares are approximate.", "A shell's centre is the mean energy of the middle 80% of its filled states, over all its element's atoms, and its marks are the means around their 10% and 90% points. Its count includes its share of the bonds, so a formally empty shell has one too.", "In our tests against measurement (in arXiv:1505.05245 and arXiv:2007.11150), r²SCAN put the d states of Zn and Cd 1.6 to 3.2 eV too high.", "Energies are from the Fermi level, and states are counted down to −12 eV, or −17 for La 5d and Zn 3d. A shell may have gaps between its marks, so its centre is a mean and needn't be a level. Weight in a distant band can pull a mark far out, and the centre too.", "Densities of states are of both spins, and are converged to about 5%, except beside narrow peaks and in dips. Those at the Fermi level are averaged over about 0.1 eV, so beside a steep edge they take in its tail.", "The d shell of La is wide enough to take in part of the neighbours' states, so its weight in the filled states and at the Fermi level can be too high.", "The f shell of La is empty in the free atom, so its count is mixed in from other states, and its weight in the filled states and at the Fermi level depends much on the projection."], "caution": "Some of these results are doubtful; see the notes after them.", "values": {"filled_shells": {"La 5d": {"electrons_per_atom": 3.3, "centre_eV": -2.77, "lower_mark_eV": -7.3, "upper_mark_eV": -0.5}, "La 4f": {"electrons_per_atom": 0.2, "centre_eV": -1.91, "lower_mark_eV": -6.3, "upper_mark_eV": -0.3}, "Ag 4d": {"electrons_per_atom": 9.9, "centre_eV": -4.95, "lower_mark_eV": -5.8, "upper_mark_eV": -4.2}, "Zn 3d": {"electrons_per_atom": 10.0, "centre_eV": -7.92, "lower_mark_eV": -8.5, "upper_mark_eV": -7.4}}, "states_at_the_fermi_level_per_eV_per_atom": 0.23, "mean_states_per_eV_per_atom_in_ranges_from_the_fermi_level": {"−1.5 to 0 eV": 0.3, "−0.3 to 0 eV": 0.24, "0 to 0.3 eV": 0.19, "0 to 1.5 eV": 0.34}, "shares_at_the_fermi_level_percent": {"La 5d": 25, "Ag 4d": 3, "La 4f": 3, "Zn 3d": 2, "the rest": 68}, "states_at_the_fermi_level_per_eV_per_atom_of_its_element": {"La 5d": 0.69, "La 4f": 0.075, "Ag 4d": 0.043, "Zn 3d": 0.006}}, "structure": {"cell": {"a": 5.232, "c": 24.933}, "sites": [["La", "3a", 0, 0, 0], ["Ag", "6c", 0, 0, 0.1373], ["Zn", "3b", 0, 0, 0.5], ["Zn", "6c", 0, 0, 0.3337], ["Zn", "18h", 0.1634, 0.8366, 0.2456]], "relaxed_in": "r²SCAN", "starting_structure": "a calculated one from the Alexandria database"}, "ground_state": {"method": "r²SCAN", "program": "our DFT code", "energy_above_hull_meV_per_atom": 69, "magnetic_order": "none"}, "notes_on_the_results": {"notes": ["Within 1.5 eV of the Fermi level the density of states, per eV and atom and averaged over about 0.1 eV, is highest (0.54) at +1.00 eV. Within 1.5 eV of the Fermi level it is lowest (0.16) at +0.25 eV.", "The rest of the states lies in shells that aren't named, such as most elements' outer s, or in no orbital, as between the atoms. At the Fermi level it is so large that the named shells are a poor description. Most metals' empty p shells aren't projected on, so their neighbours' counts and shares take in part of that weight."]}, "run_times": {"this_property": ["Our DFT code, r²SCAN single point with density of states (12 atoms, 8×8×8 k-mesh, 15×15×15 k-mesh for the density of states): 31 s on 16 vCPUs (AMD EPYC)."]}}